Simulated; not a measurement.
{"reaction": "[Ga(C₂H₈N₂)(H₂O)₄]³⁺ + C₂H₈N₂ ⇌ [Ga(C₂H₈N₂)₂(H₂O)₂]³⁺ + 2 H₂O", "what": "Binding of C₂H₈N₂, to give Ga(III) with 2 × ethylenediamine, at a net charge of +3", "ligand": {"name": "ethylenediamine", "as_a_neutral_molecule": "C₂H₈N₂", "SMILES_without_its_movable_protons,_and_with_its_donors_numbered": "[NH2:1]CC[NH2:2]"}, "about": "An equilibrium in water at 25 °C and infinite dilution, of the sort that decides what wet etches, cleans and polishes dissolve and keep in solution. A complex here has one central atom, and is given in its lowest form found, with whatever number of bound waters that has. Ions and ligands are crossed to fill series, so many of these species would really precipitate, polymerise or react further, or form too slowly to be seen, and none of that is considered.", "series": ["Binding of C₂H₈N₂, to give M(III) with 2 × ethylenediamine, at a net charge of +3", "Binding of L, with a charge of 0, to give Ga(III) with 2 × L, at a net charge of +3", "Binding of C₂H₈N₂, to give Ga(III) with n × ethylenediamine, at a net charge of +3"], "method": {"solvent": "There are two models of the water, both inside a continuum. The fuller one gives each solute 12 explicit outer waters, beyond any that are bound to its centre. The other has no outer waters. The continuum has no hydrogen bonds, and hydrates small or highly charged ions too weakly, so without outer waters a reaction that neutralises charge is often too favourable by many powers of ten.", "structures": "The learned potential OrbMol-v2, with a cheap continuum and corrections from DFT, searched the number of bound waters, the donors, the protons' places, the shape and the conformation. The lowest forms were then relaxed in B3LYP-D4 by PySCF, in C-PCM water with SMD's radii, with def2-SVP on H to F, def2-TZVP on heavier atoms (less the main groups' f functions), and diffuse functions on N, chalcogens and halogens. They were ranked by their free energy in ωB97M-V, the main method, less 8 kJ/mol for each bound water, which is our estimate of its gain from outer waters. The lowest was given outer waters, as were any close second and any likely form with one or two more bound waters, which may last only among outer ones. The lowest of those was then taken, by that method and the potential's vibrations, or by DFT's own where those were in doubt. It's used in every method. The model with no outer waters uses the form from which that cluster was begun, which needn't be its own lowest. Except under its clusters, a species is described below as it is with no outer waters.", "outer_waters": "The learned potential searched about 250 arrangements of the outer waters on that form, and B3LYP-D4 relaxed the whole of the likeliest cluster in which the solute keeps its protons and ligands. Its vibrations are from one-sided differences of DFT's forces, less the potential's estimate of their anharmonic error. A solute X has the chemical potential of X(H₂O)₁₂, less that of (H₂O)₁₂ at a twelfth of the liquid's concentration. One minimum so stands for the liquid's many arrangements. Bound waters may come off as it relaxes, which leaves more than 12 outer ones, and those further ones are subtracted at water's own chemical potential. The solute's conformation isn't searched again among the waters, so it may keep an inner hydrogen bond that they would really open. A free ligand, or an ion with only water's ligands, usually has the mean of two or three independent searches. Any CCSD(T) value with outer waters is ωB97M-V's, plus what CCSD(T) changes in the reaction without them, in which each proton is for this counted as H₃O⁺ less H₂O. There is none if a species has another form among the waters.", "free_energies": "All methods share the terms for nuclear motion: a rigid rotor with B3LYP-D4's unscaled harmonic vibrations, from differences of its forces, with Grimme's free-rotor entropy for modes under about 100 cm⁻¹. Small imaginary wavenumbers, which waters' nearly free turns often give, count as real. The terms include the spin's multiplicity and the symmetry number, which for a complex and its clusters is that of its donors on the nearest ideal polyhedron, halved if it's chiral and its ligand isn't. A linear complex has the whole molecule's, if that is larger. Other forms, conformers and orbital degeneracy aren't counted. Solutes are at 1 mol/L, and water is the pure liquid.", "energies": "Final energies are single points by PySCF, in the def2-TZVPD basis with density fitting, in SMD's continuum of water at 25 °C, with SMD18's radii for Br and I and at least 2 Å for each metal. Elements past Kr have def2's scalar-relativistic core potentials, and there is no other relativity, no spin–orbit coupling and no counterpoise correction. The second continuum is C-PCM, with 1.2 times the van der Waals radii (1.32 Å for H, and at least 2.4 Å for metals) and no surface tensions. The values in a vacuum are on the same structures. There most ions with two or more negative charges don't bind their last electrons, which only the basis holds in. CCSD(T) is a composite estimate of its basis limit in a vacuum, with ωB97M-V's solvation energy added: Hartree–Fock in quadruple zeta, MP2's correlation extrapolated from triple and quadruple zeta (both by PySCF), and Psi4's DLPNO-CCSD(T) less its local MP2 in triple zeta, with its normal cut-offs, but for a tight one on pairs and looser ones on triples. The bases are jun-cc-pV(n+d)Z for H, B to F and Al to Cl, cc-pwCVnZ for the d block, and aug-cc-pwCVnZ less its highest diffuse shell for the heavier p block, with core potentials from Cu on. The d block's outer cores and the heavier p block's d shells are correlated, and other cores are frozen. On 14 small reactions of ours, the local approximation was 0.014 eV (0.6% of their mean size) from canonical CCSD(T) on average, and at most 0.04 eV (3%), and bound every complex a little too weakly.", "water": "With outer waters, a water molecule's chemical potential is the step from (H₂O)₁₂ to (H₂O)₁₃, by the means of about 16 searches of each. Without them, it's that of one molecule in the continuum, at 55.34 mol/L.", "properties": "Charges, spins and Wiberg's bond orders are of ωB97M-V's orbitals in SMD, in intrinsic atomic orbitals that are built on the free atoms' Hartree–Fock orbitals. The frontier levels are that calculation's too, where the lowest empty one is often a diffuse state, and the dipole is about the centre of mass.", "tests": "Of 464 species that were searched again with twice the starts, 13 came out over 14 kJ/mol lower with outer waters, which is 2.5 powers of ten in a constant, and 13 as much higher. The largest fall was 25 kJ/mol. Of 925 searches of outer waters on ions that had several, 1 ended over 25 kJ/mol above their middle one, or the lower of two. Such a stray is left out, but wouldn't be noticed in a complex with a ligand, which nearly always has only one. In 189 reactions with no outer waters, ωB97M-V/def2-QZVPPD was 2.9 kJ/mol from the main method on average (4.2% of their free energies' mean size). In 189 reactions with no outer waters, ωB97M-V by Psi4 was 0.9 kJ/mol from the main method on average (1.3% of their free energies' mean size).", "runs": "The runs below include those on rival forms, whose warnings needn't apply to the forms that are used."}, "doubts": ["Some of these results are doubtful; see the notes after them."], "results": [{"model": "with 12 outer waters", "equation": "[Ga(C₂H₈N₂)(H₂O)₄]³⁺ + C₂H₈N₂ ⇌ [Ga(C₂H₈N₂)₂(H₂O)₂]³⁺ + 2 H₂O", "known_error": "Against 553 binding constants that were measured, or follow from measured constants, ωB97M-V's values with 12 outer waters were 2.5 powers of ten off on average (50% of their mean size), with a mean error of +1.8. The other methods' average misses were: PBE0-D3(BJ) 3.3, r²SCAN-D4 2.9, CCSD(T) 2.5 (on 131). Between like-charged cases that differ only in the ion or the ligand, the 2741 changes were off by 67% of their measured mean size, and 92% of the 1754 of a power of ten or more had the right sign. Within one oxidation state, the 2708 changes were off by 67% of their measured mean size, and 92% of the 1736 of a power of ten or more had the right sign. The check of ωB97M-V, whose marks were 2 powers of ten, 50% and 85%, was missed. For the 172 with a ligand that we class, like this one, as binding by two donors, the mean error was +2.3, with a standard deviation of 1.8. For the 7 with this ion, the mean error was +3.3, with a standard deviation of 3.2. For the 21 with this ligand, the mean error was +2.8, with a standard deviation of 1.6. Too few have this case's charges to give an error for those.", "scatter": "Independent searches of one solute's outer waters scatter by about 6 kJ/mol, which here is a standard deviation of about 1.5 in the value.", "log₁₀ K of binding": {"ωB97M-V": 9.8, "PBE0-D3(BJ)": 11.1, "r²SCAN-D4": 8.4, "CCSD(T)": 11.0}, "agreement": "The 4 methods agree in sign, and span 2.7, or 28% of ωB97M-V's value. They share the structures and the model of the water, whose errors aren't in that spread."}, {"model": "with no outer waters", "equation": "[Ga(C₂H₈N₂)(H₂O)₄]³⁺ + C₂H₈N₂ ⇌ [Ga(C₂H₈N₂)₂(H₂O)₂]³⁺ + 2 H₂O", "known_error": "Against 553 binding constants that were measured, or follow from measured constants, ωB97M-V's values with no outer waters were 9.3 powers of ten off on average (185% of their mean size), with a mean error of +9.3. The other methods' average misses were: PBE0-D3(BJ) 10.0, r²SCAN-D4 10.1, LC-ωPBE-D3(BJ) 10.4, CCSD(T) 9.1 (on 188). Between like-charged cases that differ only in the ion or the ligand, the 2741 changes were off by 121% of their measured mean size, and 93% of the 1754 of a power of ten or more had the right sign. Within one oxidation state, the 2708 changes were off by 120% of their measured mean size, and 93% of the 1736 of a power of ten or more had the right sign. The check of ωB97M-V, whose marks were 2 powers of ten, 50% and 85%, was missed. For the 172 with a ligand that we class, like this one, as binding by two donors, the mean error was +9.8, with a standard deviation of 4.6. For the 7 with this ion, the mean error was +16.2, with a standard deviation of 8.6. For the 21 with this ligand, the mean error was +5.5, with a standard deviation of 1.2. Too few have this case's charges to give an error for those.", "log₁₀ K of binding": {"ωB97M-V": 16.0, "PBE0-D3(BJ)": 17.5, "r²SCAN-D4": 15.8, "LC-ωPBE-D3(BJ)": 18.7, "CCSD(T)": 17.3}, "agreement": "The 5 methods agree in sign, and span 2.9, or 18% of ωB97M-V's value. They share the structures and the model of the water, whose errors aren't in that spread.", "in_another_continuum": {"ωB97M-V in C-PCM": 20.9}}], "free_energy's_parts_kJ_per_mol": {"ωB97M-V energy in a vacuum": -190.0, "ωB97M-V SMD solvation": 100.0, "B3LYP-D4 nuclear motion, with spin and symmetry": -1.7, "total with no outer waters": -91.6, "ωB97M-V change to the model with outer waters": 35.7, "total with 12 outer waters": -55.9}, "species": [{"species": "[Ga(C₂H₈N₂)(H₂O)₄]³⁺", "spin": "singlet", "coordination_number": 6, "shape": "octahedral", "opposite_each_other": ["H₂O and H₂O", "H₂O and amine N of C₂H₈N₂", "H₂O and amine N of C₂H₈N₂"], "bonds_to_the_centre": [{"donor": "amine N of C₂H₈N₂", "B3LYP-D4_lengths_Å": [2.037, 2.038], "ωB97M-V_bond_orders": [0.46, 0.46]}, {"donor": "H₂O", "B3LYP-D4_lengths_Å": [2.03, 2.031, 2.044, 2.046], "ωB97M-V_bond_orders": [0.39, 0.39, 0.38, 0.38]}], "ωB97M-V_charges_e": {"Ga": 1.34, "C₂H₈N₂": 0.67, "H₂O, on average": 0.25}, "most_positive_proton": {"on": "O", "ωB97M-V_charge_e": 0.455, "B3LYP-D4_bond_length_Å": 0.974}, "ωB97M-V_levels_eV": {"highest filled": -11.915, "lowest empty": 0.17}, "ωB97M-V_dipole_D": 7.9, "ωB97M-V_SMD_solvation_energy_kJ_per_mol": -1881.8, "CCSD_T1_diagnostic": 0.0099, "B3LYP-D4_zero_point_energy_kJ_per_mol": 572.6, "symmetry_number": 2, "searched": {"relaxations by the learned potential": 528, "constitutions ranked by DFT": 28, "forms that DFT began to relax": 10}, "other_forms": [{"form": "[Ga(C₂H₉N₂)(OH)(H₂O)₄]³⁺", "spin": "singlet", "shape": "octahedral", "donors": {"amine N of C₂H₉N₂": 1, "H₂O": 4, "OH": 1}, "the_ligands'_movable_protons_are_on": {"amine N": 1}, "free_energy_above_it_with_no_outer_waters_kJ_per_mol": {"ωB97M-V": 10.3, "PBE0-D3(BJ)": 8.3, "r²SCAN-D4": 3.0, "LC-ωPBE-D3(BJ)": 14.1}}], "forms_compared_with_outer_waters": {"about": "Each is from its own search, and as DFT left it. Their free energies are by ωB97M-V and the learned potential's vibrations, and are unsure by about 10 kJ/mol. ", "forms": [{"form": "[Ga(C₂H₈N₂)(H₂O)₄]³⁺", "spin": "singlet", "shape": "octahedral", "donors": {"amine N of C₂H₈N₂": 2, "H₂O": 4}, "free_energy_kJ_per_mol": 0}, {"form": "[Ga(C₂H₉N₂)(OH)(H₂O)₄]³⁺", "spin": "singlet", "shape": "octahedral", "donors": {"amine N of C₂H₉N₂": 1, "H₂O": 4, "OH": 1}, "the_ligands'_movable_protons_are_on": {"amine N": 1}, "free_energy_kJ_per_mol": 22}]}, "its_clusters_with_outer_waters": [{"hydrogen_bonds_given_to_the_outer_waters": 9, "hydrogen_bonds_taken_from_them": 1, "ωB97M-V_charge_on_them_e": 0.77, "B3LYP-D4_bonds_to_the_centre_Å": {"amine N of C₂H₈N₂": [2.07, 2.078], "H₂O": [1.998, 2.018, 2.019, 2.024]}, "ωB97M-V_chemical_potential_less_that_with_no_outer_waters_kJ_per_mol": -72.1}]}, {"species": "C₂H₈N₂", "spin": "singlet", "most_positive_proton": {"on": "N", "ωB97M-V_charge_e": 0.289, "B3LYP-D4_bond_length_Å": 1.022}, "ωB97M-V_most_negative_donor's_charge_e": -0.72, "ωB97M-V_levels_eV": {"highest filled": -8.885, "lowest empty": 1.43}, "ωB97M-V_dipole_D": 0.48, "ωB97M-V_SMD_solvation_energy_kJ_per_mol": -39.3, "CCSD_T1_diagnostic": 0.0093, "B3LYP-D4_zero_point_energy_kJ_per_mol": 288.7, "symmetry_number": 2, "searched": {"relaxations by the learned potential": 132, "constitutions ranked by DFT": 1, "forms that DFT began to relax": 5}, "its_clusters_with_outer_waters": [{"hydrogen_bonds_given_to_the_outer_waters": 0, "hydrogen_bonds_taken_from_them": 2, "ωB97M-V_charge_on_them_e": -0.24, "ωB97M-V_chemical_potential_less_that_with_no_outer_waters_kJ_per_mol": 13.5}, {"hydrogen_bonds_given_to_the_outer_waters": 1, "hydrogen_bonds_taken_from_them": 2, "ωB97M-V_charge_on_them_e": -0.2, "ωB97M-V_chemical_potential_less_that_with_no_outer_waters_kJ_per_mol": 15.6}, {"hydrogen_bonds_given_to_the_outer_waters": 1, "hydrogen_bonds_taken_from_them": 2, "ωB97M-V_charge_on_them_e": -0.24, "ωB97M-V_chemical_potential_less_that_with_no_outer_waters_kJ_per_mol": 13.2}]}, {"species": "[Ga(C₂H₈N₂)₂(H₂O)₂]³⁺", "spin": "singlet", "coordination_number": 6, "shape": "octahedral", "opposite_each_other": ["H₂O and amine N of C₂H₈N₂", "H₂O and amine N of C₂H₈N₂", "amine N of C₂H₈N₂ and amine N of C₂H₈N₂"], "bonds_to_the_centre": [{"donor": "amine N of C₂H₈N₂", "B3LYP-D4_lengths_Å": [2.057, 2.058, 2.074, 2.075], "ωB97M-V_bond_orders": [0.46, 0.46, 0.45, 0.44]}, {"donor": "H₂O", "B3LYP-D4_lengths_Å": [2.095, 2.095], "ωB97M-V_bond_orders": [0.36, 0.35]}], "ωB97M-V_charges_e": {"Ga": 1.24, "C₂H₈N₂, on average": 0.65, "H₂O, on average": 0.23}, "most_positive_proton": {"on": "O", "ωB97M-V_charge_e": 0.447, "B3LYP-D4_bond_length_Å": 0.973}, "ωB97M-V_levels_eV": {"highest filled": -11.325, "lowest empty": 0.337}, "ωB97M-V_dipole_D": 3.79, "ωB97M-V_SMD_solvation_energy_kJ_per_mol": -1759.4, "CCSD_T1_diagnostic": 0.0097, "B3LYP-D4_zero_point_energy_kJ_per_mol": 746.3, "symmetry_number": 1.0, "searched": {"relaxations by the learned potential": 264, "constitutions ranked by DFT": 16, "forms that DFT began to relax": 9}, "other_forms": [{"form": "[Ga(C₂H₈N₂)(C₂H₉N₂)(OH)(H₂O)₂]³⁺", "spin": "singlet", "shape": "octahedral", "donors": {"amine N of C₂H₉N₂": 1, "amine N of C₂H₈N₂": 2, "H₂O": 2, "OH": 1}, "the_ligands'_movable_protons_are_on": {"amine N": 1}, "free_energy_above_it_with_no_outer_waters_kJ_per_mol": {"ωB97M-V": 18.6, "PBE0-D3(BJ)": 16.5, "r²SCAN-D4": 10.5, "LC-ωPBE-D3(BJ)": 23.0}}, {"form": "[Ga(C₂H₈N₂)(C₂H₉N₂)(OH)(H₂O)]³⁺", "spin": "singlet", "shape": "trigonal bipyramidal", "donors": {"amine N of C₂H₈N₂": 2, "amine N of C₂H₉N₂": 1, "H₂O": 1, "OH": 1}, "the_ligands'_movable_protons_are_on": {"amine N": 1}, "free_energy_above_it_with_no_outer_waters_kJ_per_mol": {"ωB97M-V": 22.8, "PBE0-D3(BJ)": 16.4, "r²SCAN-D4": 18.3, "LC-ωPBE-D3(BJ)": 21.0}}, {"form": "[Ga(C₂H₉N₂)₂(OH)₂(H₂O)]³⁺", "spin": "singlet", "shape": "trigonal bipyramidal", "donors": {"amine N of C₂H₉N₂": 2, "H₂O": 1, "OH": 2}, "the_ligands'_movable_protons_are_on": {"amine N": 2}, "free_energy_above_it_with_no_outer_waters_kJ_per_mol": {"ωB97M-V": 33.1, "PBE0-D3(BJ)": 26.7, "r²SCAN-D4": 21.9, "LC-ωPBE-D3(BJ)": 35.4}}], "B3LYP-D4_harmonic_wavenumbers_cm⁻¹": "36 76 95 112 126 155 180 184 200 206 228 255 281 287 292 315 321 367 394 450 503 505 531 535 559 646 671 678 712 726 879 881 888 889 892 984 988 1018 1021 1066 1067 1097 1098 1106 1109 1168 1173 1272 1274 1311 1312 1337 1339 1385 1386 1420 1420 1454 1457 1464 1465 1575 1576 1578 1582 1596 1646 3080 3082 3087 3088 3142 3143 3152 3153 3462 3463 3465 3467 3528 3530 3530 3532 3725 3731 3802 3805", "B3LYP-D4_atoms_Å": "Ga 0.000 0.000 0.000; N -1.028 0.351 -1.748; C -0.304 -0.293 -2.876; C 1.194 -0.146 -2.643; N 1.512 -0.629 -1.275; H -1.113 1.359 -1.911; H -1.985 -0.007 -1.684; H -0.586 -1.355 -2.891; H -0.593 0.160 -3.833; H 1.488 0.912 -2.699; H 1.760 -0.706 -3.400; H 1.574 -1.653 -1.264; H 2.429 -0.286 -0.975; N 1.010 -0.410 1.744; C 1.945 0.711 2.023; C 1.250 2.022 1.680; N 0.705 1.927 0.300; H 0.340 -0.516 2.512; H 1.519 -1.297 1.686; H 2.833 0.571 1.390; H 2.261 0.704 3.075; H 0.407 2.199 2.362; H 1.951 2.864 1.766; H 1.436 2.146 -0.385; H -0.031 2.624 0.156; O -1.666 0.559 1.141; O -0.792 -1.939 -0.041; H -2.231 1.272 0.795; H -2.269 -0.131 1.466; H -0.222 -2.671 0.251; H -1.665 -2.100 0.357", "forms_compared_with_outer_waters": {"about": "Each is from its own search, and as DFT left it. Their free energies are by ωB97M-V and the learned potential's vibrations, and are unsure by about 10 kJ/mol. ", "forms": [{"form": "[Ga(C₂H₈N₂)₂(H₂O)₂]³⁺", "spin": "singlet", "shape": "octahedral", "donors": {"amine N of C₂H₈N₂": 4, "H₂O": 2}, "free_energy_kJ_per_mol": 0}, {"form": "[Ga(C₂H₈N₂)(C₂H₉N₂)(OH)(H₂O)₂]³⁺", "spin": "singlet", "shape": "octahedral", "donors": {"amine N of C₂H₉N₂": 1, "amine N of C₂H₈N₂": 2, "H₂O": 2, "OH": 1}, "the_ligands'_movable_protons_are_on": {"amine N": 1}, "free_energy_kJ_per_mol": 4}]}, "its_clusters_with_outer_waters": [{"hydrogen_bonds_given_to_the_outer_waters": 8, "hydrogen_bonds_taken_from_them": 1, "ωB97M-V_charge_on_them_e": 0.49, "B3LYP-D4_bonds_to_the_centre_Å": {"amine N of C₂H₈N₂": [2.069, 2.07, 2.095, 2.102], "H₂O": [2.031, 2.049]}, "ωB97M-V_chemical_potential_less_that_with_no_outer_waters_kJ_per_mol": -40.4}], "the_first_cluster's_B3LYP-D4_atoms_Å": "Ga 0.000 0.000 0.000; N -0.999 0.170 -1.803; C -0.262 -0.579 -2.848; C 1.233 -0.383 -2.628; N 1.554 -0.718 -1.220; H -1.073 1.166 -2.047; H -1.960 -0.172 -1.724; H -0.525 -1.642 -2.751; H -0.550 -0.240 -3.853; H 1.506 0.669 -2.798; H 1.809 -1.006 -3.326; H 1.644 -1.735 -1.110; H 2.458 -0.320 -0.954; N 1.089 -0.169 1.753; C 2.024 0.977 1.850; C 1.330 2.230 1.327; N 0.785 1.942 -0.019; H 0.438 -0.159 2.543; H 1.593 -1.065 1.816; H 2.904 0.746 1.232; H 2.360 1.124 2.886; H 0.490 2.500 1.983; H 2.033 3.074 1.301; H 1.524 2.036 -0.722; H 0.053 2.610 -0.293; O -1.564 0.744 1.060; O -0.735 -1.900 0.221; H -2.344 1.130 0.573; H -1.912 0.169 1.805; H -0.716 -2.247 1.164; H -1.667 -2.053 -0.114; O -1.474 3.165 -1.521; H -1.718 3.948 -2.035; H -2.315 2.825 -1.137; O -0.535 -2.826 2.688; H 0.422 -3.051 2.648; H -1.060 -3.663 2.716; O -4.559 -0.233 -1.732; H -4.102 -1.029 -1.364; H -4.338 -0.223 -2.675; O -6.742 -2.646 2.548; H -6.945 -2.995 3.431; H -7.140 -1.761 2.541; O 1.292 -3.686 -0.542; H 1.140 -4.580 -0.883; H 0.405 -3.295 -0.396; O -3.561 1.825 -0.328; H -3.976 1.102 -0.876; H -4.282 2.244 0.164; O 2.116 -2.994 1.994; H 1.966 -3.368 1.094; H 2.878 -3.468 2.360; O -2.367 -0.823 3.023; H -1.623 -1.461 3.105; H -2.489 -0.401 3.907; O -2.421 -4.800 2.661; H -2.364 -5.427 1.924; H -3.097 -4.135 2.383; O -3.229 -2.336 -0.571; H -3.637 -2.513 0.324; H -3.307 -3.166 -1.066; O -2.820 0.405 5.432; H -2.651 -0.161 6.202; H -2.262 1.186 5.579; O -4.057 -2.702 1.939; H -3.586 -1.970 2.404; H -5.009 -2.642 2.188"}], "notes_on_the_results": {"doubts": ["C₂H₈N₂: In a cluster with outer waters: It has an imaginary wavenumber of 102i cm⁻¹, which was counted as real, so it may not be a minimum."]}, "run_times": ["a search by a learned potential (OrbMol-v2, with a cheap continuum), with single points by B3LYP-D4 in C-PCM water in PySCF, 3 runs (3 to 28 atoms): 18 to 501 s each on 8 vCPUs (AMD EPYC).", "relaxation of the likeliest forms by B3LYP-D4 in C-PCM water, in PySCF, 2 runs (28 atoms): 336 to 656 s each on 8 vCPUs (AMD EPYC, Intel Xeon).", "a search by a learned potential (OrbMol-v2, with a cheap continuum), with single points and forces by B3LYP-D4 in C-PCM water in PySCF, 2 runs (28 atoms): 496 to 510 s each on 8 vCPUs (Intel Xeon).", "relaxation of the likeliest forms by B3LYP-D4 in C-PCM water, in PySCF, 2 runs (3 to 12 atoms): 17 to 76 s each on 4 vCPUs (AMD EPYC).", "vibrations by B3LYP-D4 in C-PCM water, in PySCF, 2 runs (3 to 12 atoms): 5 to 132 s each on 4 vCPUs (AMD EPYC).", "def2-TZVPD single points in PySCF, in four functionals in SMD water, and in ωB97M-V also in C-PCM and a vacuum, 11 runs (3 to 31 atoms): 11 to 1,295 s each on 4 vCPUs (AMD EPYC).", "vibrations by B3LYP-D4 in C-PCM water, in PySCF, 6 runs (25 to 34 atoms): 682 to 2,372 s each on 16 vCPUs (AMD EPYC, Intel Xeon).", "a search of outer waters by a learned potential (OrbMol-v2, with a cheap continuum), 7 runs (48 to 70 atoms): 456 to 1,681 s each on 32 vCPUs (AMD EPYC, Intel Xeon).", "relaxation with outer waters by B3LYP-D4 in C-PCM water, in PySCF, 5 runs (48 to 64 atoms): 644 to 1,052 s each on 16 vCPUs (AMD EPYC, Intel Xeon).", "def2-TZVPD single points in PySCF, in three functionals in SMD water, 4 runs (61 to 70 atoms): 762 to 1,510 s each on 32 vCPUs (AMD EPYC).", "vibrations with outer waters by B3LYP-D4 in C-PCM water, in PySCF, 10 runs (48 to 67 atoms): 1,394 to 3,514 s each on 32 vCPUs (AMD EPYC, Intel Xeon).", "def2-TZVPD single points in PySCF, in three functionals in SMD water, 3 runs (48 atoms): 549 to 678 s each on 16 vCPUs (AMD EPYC).", "a search by a learned potential (OrbMol-v2, with a cheap continuum), with single points and forces by B3LYP-D4 in C-PCM water in PySCF (37 atoms): 795 s on 16 vCPUs (AMD EPYC).", "relaxation of the likeliest forms by B3LYP-D4 in C-PCM water, in PySCF (34 atoms): 1,070 s on 16 vCPUs (Intel Xeon).", "def2-TZVPD single points in PySCF, in four functionals in SMD water, and in ωB97M-V also in C-PCM and a vacuum, 2 runs (34 atoms): 706 to 841 s each on 8 vCPUs (AMD EPYC).", "relaxation with outer waters by B3LYP-D4 in C-PCM water, in PySCF, 2 runs (67 to 70 atoms): 891 to 1,451 s each on 32 vCPUs (AMD EPYC)."]}